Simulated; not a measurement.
{"material": "amorphous La₀.₈Al₀.₂O₁.₂₉N₀.₁₄ on Si₃Ge", "family": "amorphous insulators on silicon, germanium and other cubic channels", "design": {"channel": "Si3Ge", "host": "La", "guest": "Al", "share": 0.2, "nitrogen": 0.1}, "what": "one periodic stack of amorphous La₀.₈Al₀.₂O₁.₂₉N₀.₁₄ and Si₃Ge(001), with two interfaces", "formula": "Al9La36Ge24N7O73Si64", "method": "A stack is periodic, with two abrupt interfaces on Si₃Ge(001), and has no native oxide, interlayer, hydrogen or fixed charge. The insulator has just enough extra anions to take the electrons of the faces' cut bonds. The channel is an unstrained, ordered cell of eight atoms, and not a random alloy. The insulator was melted and quenched between the faces by the learned potential PET-MAD, with every mass set to 25 u, under restraints that keep the channel whole, its back bonds free of anions, the anions apart and the film unpolarised. Then r²SCAN relaxed it for up to about eight steps at one k-point, with the channel's inner planes held, and lined up the two sides by the potentials at their atoms. The insulator's edges are medians over 6 cells of the glass alone, which PET-MAD quenched and r²SCAN relaxed. They are from PBE0 with 1/ε∞ of exact exchange, in one snapshot of PET-MAD's zero-point and 300 K vibrations. The channel's edges are HSE06's at r²SCAN's lattice, with the valence edge raised as spin–orbit coupling raises r²SCAN's. The code is our DFT code, but for the channel's lattice and spin–orbit shift and the glass's ε∞, which are VASP's.", "check_against_measurements": {"summary": "This method failed its check, against internal photoemission from one group on 12 channels and photoemission from seven groups on silicon. Between channels, a change in the insulator's conduction edge over the channel's valence edge was 0.68 eV off (root mean square), where 0.5 was allowed and predicting no change gives 0.70. A change of insulator was 0.69 eV off for electrons, against 0.64, and 0.87 for holes, against 0.92. Without silica, both were about twice as far off as predicting no change. Against internal photoemission, the conduction edges of insulators other than silica lay 0.5 eV too low on silicon, on average, and 0.5 eV too high on germanium. Barriers for holes were 0.7 eV too high on average, and Al₂O₃'s and HfO₂'s on silicon 0.9 to 2.3 eV too high. Nine of the alloy channels weren't compared, SiGe among them. The channel's gap, which the barrier for electrons subtracts, is unchecked, as are the density, the permittivity and the bonds.", "properties": {}}, "caveats": ["The potential feels no long-range field, and it sets where the ions near the interface end up, and so the interface's dipole. Melting eight pairs again in r²SCAN moved their mean barriers by up to 0.7 eV, and the standard errors leave that out.", "A stack has a gap if r²SCAN gives it over 0.3 eV at its one k-point. The others are averaged in, and the mean is unsound if they are the majority.", "By our own rule, a cell is partly crystallised if its cations' strongest Bragg peak is over half a perfect crystal's. Glassy ones have 0.15 to 0.4 of it, and some lie between.", "The hybrid's gaps of these glasses can miss those of real films by about 2 eV either way. Silica's is 9.9 eV against a measured 8.9 (Afanas'ev and Stesmans, 2000)."], "against_photoemission": "This very pair wasn't compared. In the check's AlLaO₃ on Si, the insulator's conduction edge over the channel's valence edge is within 0.1 eV of one group's measured value, and the barrier for holes is 0.36 eV above what follows from that group's gap of the insulator. Nitrogen moves the valence edge, and this design may miss by another amount.", "this_stack": {"electron_barrier_ev": 1.559, "hole_barrier_ev": 1.699, "r2scan_gap_at_one_k_point_ev": 0.709}, "mean_of_all_stacks": {"electron_barrier_ev": 1.719, "hole_barrier_ev": 1.539, "percent_with_a_gap": 80.0}, "partly_crystallised": false, "strongest_bragg_peak_of_the_cations": 0.212, "mean_atom_of_the_channel_faces": {"bonds_to_insulator_anions": 2.0, "bonds_to_insulator_cations": 0.0, "bonds_along_the_face": 0.0, "share_with_under_four_bonds": 0.0}, "largest_force_left_ev_angstrom": 0.141, "quench_ps": 13.8, "structure_from_learned_potential": {"lattice_angstrom": [[10.99, 0.0, 0.0], [0.0, 10.99, 0.0], [0.0, 0.0, 32.379]], "sites_fractional": [["Si", 0.0234, 0.0198, 0.4254], ["Si", 0.2392, 0.213, 0.4266], ["Si", 0.9764, 0.4727, 0.4224], ["Si", 0.2782, 0.7654, 0.4249], ["Si", 0.4754, 0.9737, 0.4319], ["Si", 0.7775, 0.2626, 0.4232], ["Si", 0.5159, 0.5244, 0.4282], ["Si", 0.7246, 0.7221, 0.4282], ["Ge", 0.1319, 0.3675, 0.3847], ["Si", 0.3805, 0.1153, 0.384], ["Ge", 0.1265, 0.8706, 0.3839], ["Si", 0.3838, 0.6284, 0.3824], ["Ge", 0.6189, 0.3696, 0.386], ["Si", 0.8822, 0.1223, 0.3818], ["Ge", 0.621, 0.8712, 0.3869], ["Si", 0.8738, 0.6256, 0.384], ["Si", 0.0019, 0.2498, 0.3395], ["Ge", 0.2511, 0.998, 0.3395], ["Si", 0.9985, 0.7483, 0.3405], ["Ge", 0.2524, 0.501, 0.3407], ["Si", 0.4975, 0.2465, 0.3409], ["Ge", 0.7498, 0.9986, 0.3411], ["Si", 0.5021, 0.7518, 0.3394], ["Ge", 0.7474, 0.4986, 0.3406], ["Si", 0.1236, 0.1264, 0.297], ["Si", 0.3764, 0.3736, 0.297], ["Si", 0.1236, 0.6264, 0.297], ["Si", 0.3764, 0.8736, 0.297], ["Si", 0.6236, 0.1264, 0.297], ["Si", 0.8764, 0.3736, 0.297], ["Si", 0.6236, 0.6264, 0.297], ["Si", 0.8764, 0.8736, 0.297], ["Si", 0.9986, 0.0014, 0.2555], ["Si", 0.2514, 0.2486, 0.2555], ["Si", 0.9986, 0.5014, 0.2555], ["Si", 0.2514, 0.7486, 0.2555], ["Si", 0.4986, 0.0014, 0.2555], ["Si", 0.7514, 0.2486, 0.2555], ["Si", 0.4986, 0.5014, 0.2555], ["Si", 0.7514, 0.7486, 0.2555], ["Ge", 0.1236, 0.3736, 0.2131], ["Si", 0.3764, 0.1264, 0.2131], ["Ge", 0.1236, 0.8736, 0.2131], ["Si", 0.3764, 0.6264, 0.2131], ["Ge", 0.6236, 0.3736, 0.2131], ["Si", 0.8764, 0.1264, 0.2131], ["Ge", 0.6236, 0.8736, 0.2131], ["Si", 0.8764, 0.6264, 0.2131], ["Si", 0.9986, 0.2486, 0.1697], ["Ge", 0.2514, 0.0014, 0.1697], ["Si", 0.9986, 0.7486, 0.1697], ["Ge", 0.2514, 0.5014, 0.1697], ["Si", 0.4986, 0.2486, 0.1697], ["Ge", 0.7514, 0.0014, 0.1697], ["Si", 0.4986, 0.7486, 0.1697], ["Ge", 0.7514, 0.5014, 0.1697], ["Si", 0.1236, 0.1264, 0.1273], ["Si", 0.3764, 0.3736, 0.1273], ["Si", 0.1236, 0.6264, 0.1273], ["Si", 0.3764, 0.8736, 0.1273], ["Si", 0.6236, 0.1264, 0.1273], ["Si", 0.8764, 0.3736, 0.1273], ["Si", 0.6236, 0.6264, 0.1273], ["Si", 0.8764, 0.8736, 0.1273], ["Si", 0.0003, 0.9996, 0.0859], ["Si", 0.2535, 0.2481, 0.0852], ["Si", 0.0043, 0.4963, 0.0859], ["Si", 0.2506, 0.749, 0.0863], ["Si", 0.5022, 0.9985, 0.0871], ["Si", 0.7503, 0.2512, 0.0868], ["Si", 0.5001, 0.4991, 0.0853], ["Si", 0.7538, 0.7468, 0.0859], ["Ge", 0.1267, 0.3673, 0.0416], ["Si", 0.3859, 0.1275, 0.045], ["Ge", 0.1218, 0.8712, 0.0427], ["Si", 0.3766, 0.6264, 0.0449], ["Ge", 0.6247, 0.3716, 0.042], ["Si", 0.8794, 0.1308, 0.0465], ["Ge", 0.6243, 0.8692, 0.0449], ["Si", 0.8842, 0.626, 0.0449], ["Si", 0.9795, 0.2629, 0.0012], ["Ge", 0.2729, 0.9879, 0.0033], ["Si", 0.0205, 0.7241, 0.0004], ["Ge", 0.2408, 0.514, 0.9998], ["Si", 0.5256, 0.221, 0.0], ["Ge", 0.7424, 0.0158, 0.0054], ["Si", 0.4834, 0.7634, 0.0027], ["Ge", 0.7784, 0.4848, 0.0015], ["Al", 0.9916, 0.2624, 0.9054], ["Al", 0.0953, 0.4883, 0.688], ["O", 0.188, 0.5597, 0.837], ["O", 0.1327, 0.1495, 0.5961], ["O", 0.7666, 0.3345, 0.7467], ["O", 0.7303, 0.2103, 0.469], ["O", 0.0222, 0.9079, 0.6399], ["La", 0.9279, 0.0922, 0.605], ["O", 0.3815, 0.8696, 0.9903], ["O", 0.0957, 0.8323, 0.8769], ["La", 0.221, 0.8337, 0.813], ["La", 0.6882, 0.0829, 0.8996], ["O", 0.9085, 0.32, 0.5919], ["O", 0.5125, 0.1784, 0.7245], ["O", 0.4995, 0.7439, 0.565], ["O", 0.2011, 0.1021, 0.7091], ["N", 0.0256, 0.4142, 0.8896], ["O", 0.5781, 0.5482, 0.8813], ["N", 0.8724, 0.3721, 0.4379], ["La", 0.1192, 0.0743, 0.5156], ["O", 0.7099, 0.4459, 0.5384], ["Al", 0.26, 0.6821, 0.7321], ["O", 0.2431, 0.0255, 0.9507], ["O", 0.7243, 0.1169, 0.6244], ["O", 0.8362, 0.7802, 0.7221], ["O", 0.9441, 0.8452, 0.8051], ["La", 0.8989, 0.0713, 0.815], ["O", 0.0962, 0.8373, 0.5359], ["O", 0.953, 0.1398, 0.6796], ["La", 0.4242, 0.8738, 0.9106], ["La", 0.3034, 0.2235, 0.9115], ["O", 0.6116, 0.6824, 0.672], ["O", 0.0292, 0.5204, 0.4673], ["O", 0.3418, 0.3465, 0.8577], ["O", 0.5999, 0.8594, 0.7602], ["O", 0.6202, 0.8871, 0.8997], ["Al", 0.7365, 0.9011, 0.7369], ["O", 0.8004, 0.6888, 0.6119], ["N", 0.5383, 0.7116, 0.9589], ["O", 0.6878, 0.0906, 0.8285], ["La", 0.516, 0.5042, 0.9428], ["O", 0.883, 0.367, 0.9886], ["O", 0.1043, 0.3215, 0.5254], ["O", 0.6704, 0.9709, 0.6931], ["O", 0.2393, 0.773, 0.6068], ["La", 0.226, 0.4618, 0.4889], ["N", 0.1309, 0.1183, 0.443], ["O", 0.8778, 0.9497, 0.8787], ["La", 0.7792, 0.0031, 0.4933], ["O", 0.3502, 0.9996, 0.7793], ["O", 0.3616, 0.7672, 0.7013], ["O", 0.9145, 0.6449, 0.5359], ["La", 0.1337, 0.3644, 0.8257], ["O", 0.2251, 0.695, 0.4658], ["O", 0.9667, 0.776, 0.9579], ["La", 0.7948, 0.5602, 0.6662], ["O", 0.4507, 0.0964, 0.8826], ["La", 0.4091, 0.5483, 0.8353], ["La", 0.3717, 0.3301, 0.7173], ["Al", 0.9422, 0.8139, 0.8578], ["O", 0.6869, 0.3832, 0.6584], ["O", 0.4661, 0.2823, 0.9599], ["Al", 0.0773, 0.2111, 0.7022], ["O", 0.6273, 0.3513, 0.8225], ["O", 0.2176, 0.5559, 0.5517], ["O", 0.5302, 0.029, 0.4749], ["La", 0.9994, 0.742, 0.4796], ["La", 0.895, 0.3527, 0.5118], ["O", 0.9105, 0.1264, 0.5326], ["La", 0.7091, 0.6622, 0.5397], ["La", 0.0116, 0.9258, 0.7158], ["O", 0.8424, 0.2299, 0.8899], ["O", 0.3096, 0.259, 0.469], ["O", 0.8093, 0.9737, 0.9584], ["O", 0.1255, 0.7565, 0.7472], ["O", 0.0376, 0.5472, 0.6419], ["La", 0.5218, 0.2634, 0.4833], ["La", 0.1109, 0.3683, 0.5947], ["O", 0.7389, 0.5295, 0.9509], ["La", 0.7483, 0.7509, 0.9269], ["Al", 0.2303, 0.098, 0.7646], ["La", 0.5128, 0.9946, 0.5606], ["O", 0.0244, 0.2029, 0.958], ["N", 0.4642, 0.9274, 0.6338], ["La", 0.0291, 0.9824, 0.9286], ["O", 0.1028, 0.0224, 0.7836], ["O", 0.3726, 0.8688, 0.4463], ["La", 0.5017, 0.1721, 0.8143], ["O", 0.9313, 0.4393, 0.8041], ["O", 0.2326, 0.5386, 0.7104], ["La", 0.6922, 0.8709, 0.6315], ["O", 0.0272, 0.2618, 0.7519], ["O", 0.3548, 0.7454, 0.8632], ["N", 0.969, 0.9553, 0.4688], ["O", 0.1224, 0.6243, 0.9855], ["La", 0.0242, 0.7184, 0.5938], ["O", 0.1434, 0.3364, 0.6768], ["O", 0.3535, 0.6743, 0.777], ["O", 0.6262, 0.121, 0.9838], ["La", 0.6833, 0.3091, 0.5919], ["La", 0.2377, 0.9786, 0.6213], ["La", 0.4209, 0.7078, 0.6325], ["La", 0.7294, 0.1809, 0.6954], ["La", 0.4596, 0.969, 0.7118], ["O", 0.6247, 0.6182, 0.4439], ["La", 0.0976, 0.6041, 0.9014], ["O", 0.963, 0.4955, 0.7205], ["O", 0.2884, 0.2467, 0.7749], ["O", 0.3068, 0.9787, 0.5518], ["La", 0.2982, 0.7605, 0.534], ["La", 0.7993, 0.4553, 0.8662], ["O", 0.7189, 0.9099, 0.5577], ["Al", 0.6551, 0.4176, 0.775], ["O", 0.7139, 0.5688, 0.7766], ["O", 0.4529, 0.4744, 0.4704], ["N", 0.883, 0.6638, 0.8708], ["O", 0.0965, 0.1589, 0.8812], ["Al", 0.9182, 0.376, 0.7547], ["O", 0.507, 0.4464, 0.7535], ["O", 0.5404, 0.203, 0.5488], ["O", 0.2899, 0.4828, 0.949], ["La", 0.9141, 0.6538, 0.7792], ["O", 0.8365, 0.0205, 0.7492], ["O", 0.7707, 0.7739, 0.473], ["La", 0.5503, 0.6676, 0.7412]]}, "structure_after_r2scan": {"lattice_angstrom": [[10.99, 0.0, 0.0], [0.0, 10.99, 0.0], [0.0, 0.0, 32.379]], "sites_fractional": [["Si", 0.0174, 0.0231, 0.4239], ["Si", 0.2333, 0.2177, 0.4255], ["Si", 0.9739, 0.4768, 0.4199], ["Si", 0.2745, 0.7703, 0.4237], ["Si", 0.4741, 0.9795, 0.4282], ["Si", 0.7721, 0.2681, 0.4205], ["Si", 0.5102, 0.5259, 0.4248], ["Si", 0.7203, 0.7247, 0.4262], ["Ge", 0.1291, 0.3707, 0.3837], ["Si", 0.3763, 0.1211, 0.383], ["Ge", 0.1214, 0.8729, 0.3833], ["Si", 0.3787, 0.6324, 0.381], ["Ge", 0.6145, 0.3719, 0.3839], ["Si", 0.8788, 0.1263, 0.3804], ["Ge", 0.6194, 0.8741, 0.3852], ["Si", 0.8719, 0.6294, 0.3827], ["Si", 0.0017, 0.2508, 0.3387], ["Ge", 0.2501, 0.9984, 0.3392], ["Si", 0.9981, 0.7489, 0.3395], ["Ge", 0.2517, 0.5013, 0.3398], ["Si", 0.4961, 0.2464, 0.3396], ["Ge", 0.75, 0.9995, 0.3401], ["Si", 0.5016, 0.7522, 0.3385], ["Ge", 0.7469, 0.4996, 0.34], ["Si", 0.1236, 0.1264, 0.297], ["Si", 0.3764, 0.3736, 0.297], ["Si", 0.1236, 0.6264, 0.297], ["Si", 0.3764, 0.8736, 0.297], ["Si", 0.6236, 0.1264, 0.297], ["Si", 0.8764, 0.3736, 0.297], ["Si", 0.6236, 0.6264, 0.297], ["Si", 0.8764, 0.8736, 0.297], ["Si", 0.9986, 0.0014, 0.2555], ["Si", 0.2514, 0.2486, 0.2555], ["Si", 0.9986, 0.5014, 0.2555], ["Si", 0.2514, 0.7486, 0.2555], ["Si", 0.4986, 0.0014, 0.2555], ["Si", 0.7514, 0.2486, 0.2555], ["Si", 0.4986, 0.5014, 0.2555], ["Si", 0.7514, 0.7486, 0.2555], ["Ge", 0.1236, 0.3736, 0.2131], ["Si", 0.3764, 0.1264, 0.2131], ["Ge", 0.1236, 0.8736, 0.2131], ["Si", 0.3764, 0.6264, 0.2131], ["Ge", 0.6236, 0.3736, 0.2131], ["Si", 0.8764, 0.1264, 0.2131], ["Ge", 0.6236, 0.8736, 0.2131], ["Si", 0.8764, 0.6264, 0.2131], ["Si", 0.9986, 0.2486, 0.1697], ["Ge", 0.2514, 0.0014, 0.1697], ["Si", 0.9986, 0.7486, 0.1697], ["Ge", 0.2514, 0.5014, 0.1697], ["Si", 0.4986, 0.2486, 0.1697], ["Ge", 0.7514, 0.0014, 0.1697], ["Si", 0.4986, 0.7486, 0.1697], ["Ge", 0.7514, 0.5014, 0.1697], ["Si", 0.1236, 0.1264, 0.1273], ["Si", 0.3764, 0.3736, 0.1273], ["Si", 0.1236, 0.6264, 0.1273], ["Si", 0.3764, 0.8736, 0.1273], ["Si", 0.6236, 0.1264, 0.1273], ["Si", 0.8764, 0.3736, 0.1273], ["Si", 0.6236, 0.6264, 0.1273], ["Si", 0.8764, 0.8736, 0.1273], ["Si", 0.9992, 0.0001, 0.0858], ["Si", 0.2519, 0.2497, 0.0849], ["Si", 0.0021, 0.4984, 0.0855], ["Si", 0.2487, 0.7501, 0.0856], ["Si", 0.5004, 0.0002, 0.0866], ["Si", 0.7491, 0.2524, 0.0866], ["Si", 0.4982, 0.5005, 0.0848], ["Si", 0.7527, 0.7479, 0.0855], ["Ge", 0.1232, 0.3691, 0.0411], ["Si", 0.3821, 0.1291, 0.0438], ["Ge", 0.1184, 0.8724, 0.0416], ["Si", 0.3746, 0.6277, 0.0435], ["Ge", 0.6231, 0.3733, 0.0415], ["Si", 0.8775, 0.1307, 0.0462], ["Ge", 0.6221, 0.87, 0.0443], ["Si", 0.8827, 0.6275, 0.0434], ["Si", 0.9745, 0.2652, 0.001], ["Ge", 0.2671, 0.9895, 0.0023], ["Si", 0.0195, 0.7261, 0.9983], ["Ge", 0.2346, 0.5149, 0.9986], ["Si", 0.5241, 0.2229, 0.9995], ["Ge", 0.74, 0.017, 0.0051], ["Si", 0.4792, 0.7685, 0.0017], ["Ge", 0.7761, 0.4857, 0.0003], ["Al", 0.9778, 0.2703, 0.9067], ["Al", 0.0795, 0.4886, 0.688], ["O", 0.1723, 0.555, 0.8362], ["O", 0.1038, 0.1531, 0.5927], ["O", 0.7477, 0.3331, 0.7455], ["O", 0.7218, 0.2161, 0.4655], ["O", 0.9442, 0.8956, 0.6366], ["La", 0.8951, 0.0952, 0.601], ["O", 0.3774, 0.8737, 0.9887], ["O", 0.0754, 0.8413, 0.8718], ["La", 0.2105, 0.8397, 0.8122], ["La", 0.6727, 0.0885, 0.9005], ["O", 0.8833, 0.3284, 0.5882], ["O", 0.4913, 0.1882, 0.7194], ["O", 0.4917, 0.7643, 0.5663], ["O", 0.175, 0.0997, 0.7083], ["N", 0.0074, 0.4232, 0.8905], ["O", 0.5599, 0.5467, 0.8831], ["N", 0.8692, 0.3765, 0.4343], ["La", 0.1068, 0.0879, 0.5153], ["O", 0.6901, 0.4537, 0.5329], ["Al", 0.2409, 0.6837, 0.7325], ["O", 0.2322, 0.0249, 0.9495], ["O", 0.6924, 0.1336, 0.6199], ["O", 0.8177, 0.7884, 0.7187], ["O", 0.9111, 0.8537, 0.8009], ["La", 0.8731, 0.0835, 0.8132], ["O", 0.0831, 0.8502, 0.5363], ["O", 0.9314, 0.1475, 0.6753], ["La", 0.4155, 0.8765, 0.91], ["La", 0.2911, 0.2305, 0.915], ["O", 0.5954, 0.6911, 0.6725], ["O", 0.0268, 0.5287, 0.4639], ["O", 0.3301, 0.3399, 0.8567], ["O", 0.5831, 0.8663, 0.7601], ["O", 0.6111, 0.8903, 0.8967], ["Al", 0.7175, 0.9067, 0.7361], ["O", 0.7814, 0.6693, 0.6109], ["N", 0.5322, 0.7193, 0.9569], ["O", 0.6668, 0.1087, 0.8296], ["La", 0.5083, 0.5086, 0.9459], ["O", 0.8772, 0.3661, 0.9857], ["O", 0.09, 0.3305, 0.5246], ["O", 0.6532, 0.9744, 0.6913], ["O", 0.2176, 0.7864, 0.6082], ["La", 0.2186, 0.4718, 0.4905], ["N", 0.128, 0.1182, 0.4405], ["O", 0.8616, 0.9595, 0.8763], ["La", 0.7668, 0.0078, 0.4926], ["O", 0.3292, 0.0067, 0.7788], ["O", 0.3429, 0.7713, 0.7027], ["O", 0.9036, 0.6468, 0.5345], ["La", 0.1143, 0.3601, 0.8276], ["O", 0.2222, 0.7053, 0.4657], ["O", 0.9646, 0.7783, 0.9556], ["La", 0.7739, 0.5585, 0.6721], ["O", 0.4363, 0.1022, 0.884], ["La", 0.3922, 0.5477, 0.8367], ["La", 0.349, 0.3391, 0.7181], ["Al", 0.9206, 0.8244, 0.8538], ["O", 0.6632, 0.3923, 0.6587], ["O", 0.4689, 0.2814, 0.958], ["Al", 0.0546, 0.212, 0.7009], ["O", 0.6114, 0.37, 0.8213], ["O", 0.2051, 0.571, 0.5511], ["O", 0.5312, 0.0368, 0.4703], ["La", 0.9931, 0.75, 0.4803], ["La", 0.8798, 0.363, 0.5097], ["O", 0.8957, 0.1371, 0.5291], ["La", 0.6978, 0.6682, 0.5393], ["La", 0.9899, 0.9288, 0.719], ["O", 0.8287, 0.2358, 0.8911], ["O", 0.2999, 0.2671, 0.4678], ["O", 0.8021, 0.9744, 0.9571], ["O", 0.1051, 0.757, 0.7475], ["O", 0.0224, 0.5457, 0.6416], ["La", 0.5137, 0.2669, 0.4834], ["La", 0.085, 0.3696, 0.5948], ["O", 0.7334, 0.5318, 0.9499], ["La", 0.7381, 0.7571, 0.9267], ["Al", 0.207, 0.1019, 0.764], ["La", 0.513, 0.0084, 0.5716], ["O", 0.0208, 0.2057, 0.9575], ["N", 0.4269, 0.946, 0.6358], ["La", 0.0175, 0.9876, 0.9256], ["O", 0.081, 0.0241, 0.7832], ["O", 0.3712, 0.8749, 0.4419], ["La", 0.4769, 0.1896, 0.8177], ["O", 0.9091, 0.4375, 0.8044], ["O", 0.2167, 0.5416, 0.7092], ["La", 0.7203, 0.8571, 0.6352], ["O", 0.0034, 0.2576, 0.7511], ["O", 0.3346, 0.7479, 0.8645], ["N", 0.9551, 0.961, 0.4662], ["O", 0.1219, 0.6278, 0.9817], ["La", 0.0097, 0.7166, 0.5939], ["O", 0.1276, 0.3364, 0.6765], ["O", 0.3327, 0.6767, 0.7777], ["O", 0.6239, 0.1214, 0.9837], ["La", 0.6626, 0.3298, 0.591], ["La", 0.2174, 0.9909, 0.6205], ["La", 0.4076, 0.7296, 0.6337], ["La", 0.7059, 0.1859, 0.6928], ["La", 0.4416, 0.9791, 0.7119], ["O", 0.6206, 0.6188, 0.4393], ["La", 0.0799, 0.6141, 0.8987], ["O", 0.9492, 0.4936, 0.7211], ["O", 0.2622, 0.2509, 0.7743], ["O", 0.3003, 0.9932, 0.5531], ["La", 0.2876, 0.7802, 0.5353], ["La", 0.7819, 0.458, 0.8684], ["O", 0.7233, 0.9178, 0.5614], ["Al", 0.6383, 0.424, 0.772], ["O", 0.705, 0.5704, 0.7633], ["O", 0.445, 0.4767, 0.4665], ["N", 0.8671, 0.6708, 0.8667], ["O", 0.0832, 0.1724, 0.8798], ["Al", 0.8987, 0.3751, 0.7551], ["O", 0.4858, 0.4538, 0.7546], ["O", 0.5249, 0.216, 0.5491], ["O", 0.2844, 0.4709, 0.9489], ["La", 0.8991, 0.6551, 0.7791], ["O", 0.8151, 0.0291, 0.7476], ["O", 0.7613, 0.776, 0.4717], ["La", 0.5276, 0.6771, 0.7414]]}, "definitions": "The barrier for holes is the channel's valence edge less the insulator's, and that for electrons is the insulator's conduction edge less the channel's. By our own rule, the glass's valence edge passes over one filled level for every 20 anions, which in oxides usually puts it 0.2 to 0.7 eV under the highest, and with nitrogen can put it further. Its conduction edge passes over up to as many empty levels that are spread over fewer than ten atoms.", "run_times": ["r²SCAN and HSE06 on the channel's crystal in our DFT code (8 atoms): 120 s on 16 vCPUs (Intel Xeon).", "melt, quench and vibrations of the glass with PET-MAD, 6 runs (97 atoms): 1,445 to 1,793 s each on 4 vCPUs (AMD EPYC).", "r²SCAN relaxation of the glass in our DFT code, 6 runs (97 atoms): 278 to 640 s each on 16 vCPUs (AMD EPYC, Intel Xeon).", "levels of the glass in our DFT code, once with HSE06 and twice with dielectric-dependent PBE0, 6 runs (97 atoms): 256 to 972 s each on 16 vCPUs (AMD EPYC, Intel Xeon).", "melt and quench of the insulator on the channel with PET-MAD, 10 runs (213 atoms): 917 to 1,190 s each on 16 vCPUs (AMD EPYC, Intel Xeon).", "r²SCAN relaxation of the stack in our DFT code, 10 runs (213 atoms): 337 to 644 s each on 16 vCPUs (Intel Xeon)."]}